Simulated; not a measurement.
{"formula": "Ba2ZnO3", "space_group": "C2/c", "property": "point defect", "of": {"defect": "Ba vacancy", "site": ["Ba", "8f", 0.2336, 0.2051, 0.3474]}, "method": {"name": "HSE06 supercell at one k-point, with the atoms held where r²SCAN left them after a search in PBEsol, and corrected for its size", "program": "VASP 6.6.1, with our DFT code for the band gap and the permittivities, and pydefect 0.10.1 for the correction", "known_error": "This sort of defect wasn't checked systematically, but donors' levels deeper than 0.1 eV were 0.3 eV from measured ones on average, and anion vacancies' 0.5 eV; it binds localised holes less deeply than our study in r²SCAN, by up to 2 eV in the widest gaps."}, "notes": ["Only the nearest neighbours are listed, so longer bonds may be left out.", "The remaining notes are on the crystal's structure and ground state.", "The gap in r²SCAN is typically 20 to 30% too narrow, by our tests."], "caution": "Some of these results are doubtful; see the notes after them.", "values": {"host_band_gap_eV": 4.41, "stable_charges": null, "transition_levels": [{"charges": "+2/0", "above_valence_band_eV": null, "below_conduction_band_eV": null}, {"charges": "0/-1", "above_valence_band_eV": null, "below_conduction_band_eV": null}, {"charges": "-1/-2", "above_valence_band_eV": null, "below_conduction_band_eV": null}]}, "structure": {"cell": {"a": 5.849, "b": 11.374, "c": 12.585, "beta": 93.29}, "sites": [["Ba", "8f", 0.2336, 0.2051, 0.3474], ["Ba", "8f", 0.2409, 0.1037, 0.925], ["Zn", "8f", 0.2294, 0.4983, 0.8362], ["O", "4e", 0, 0.003, 0.25], ["O", "4e", 0, 0.4063, 0.25], ["O", "8f", 0.1818, 0.3297, 0.8669], ["O", "8f", 0.2271, 0.0985, 0.5352]], "relaxed_in": "r²SCAN", "starting_structure": "a measured one from the Crystallography Open Database"}, "ground_state": {"method": "r²SCAN", "program": "our DFT code", "energy_above_hull_meV_per_atom": 0, "magnetic_order": "none"}, "notes_on_the_results": {"notes": ["Charges from +2 to −2 were calculated, in a supercell of 72 atoms whose images lie 10.5 Å apart. There, at one mean-value k-point, away from Γ, VASP relaxed 32 defect structures with PBEsol, and then, with r²SCAN, the best at each charge that the defect held. A relaxation stops, often at its first step in the second functional, once it is predicted to gain under 4 meV more in the first or 8 meV in the second, and that gain is counted. One that runs out of steps may have up to 50 meV left. The size correction (after Kumagai and Oba) uses a static permittivity of 17 to 22 by axis. Of two sites it is on the one that is lowest at a charge of −2, by 0.27 eV in PBEsol. Its other charges were started only there, and on another site its levels may differ.", "VASP then ran HSE06 on four of the defect's structures and on the perfect cell, with the atoms held. Those are the states that were stable in r²SCAN or might become so, and the hybrid hasn't tested any other charge. The valence-band top is the perfect cell's highest level, moved by r²SCAN's step from its k-point to the true top, and the gap of 4.4 eV is HSE06's by our DFT code.", "As the Fermi level rises through the gap, the defect's charge seems to go from +2 to 0, then −1, then −2. (+2/0) isn't settled, and came out 0.01 eV above the valence-band top and 4.40 eV below the conduction-band bottom. It takes more than one electron at once, and there the charge +1 lies at most 0.01 eV higher (which is what a free hole adds to the charge of 0), so the size of any negative U isn't known. (0/−1) isn't settled: at a charge of −1, the study in r²SCAN, with self-interaction taken out, traps its hole, and the hybrid binds it less than that study does, and by under 0.6 eV if at all, on a structure from that study. The charge of 0 may not be stable at all, since the state at a charge of −1 may lie lower. (−1/−2) isn't settled: at a charge of −1, the study in r²SCAN, with self-interaction taken out, traps its hole, and the hybrid binds it less than that study does, and by under 0.6 eV if at all, on a structure from that study. Whatever that state's energy, the charges 0 and −2 cross 0.43 eV above the valence-band top and 3.98 eV below the conduction-band bottom.", "Counting from the valence-band top, the study from r²SCAN's energies, in the same gap, has (0/−1) not settled; (−1/−2) at 0.95 eV. That study's energy at a charge of −1 isn't plain r²SCAN's, whose self-interaction tends to spread a carrier. The trapped hole's energy is taken from its orbital, as calculated in the same structure without that carrier.", "At a charge of −2, its 6 nearest O (at first 2.65 to 2.91 Å away) move by 0.1 to 0.4 Å outwards. At a charge of 0, its 6 nearest O (at first 2.65 to 2.91 Å away) move by up to 0.5 Å outwards and 0.6 Å inwards, and two O have formed a bond of 1.56 Å. At a charge of +2, one O atom nearby moves 1.6 Å towards the site, and then has 1 O at 1.52 Å, while 2 other O atoms move 0.8 to 0.9 Å, and 4 atoms have between them formed 2 O–O bonds of 1.52 to 1.56 Å.", "At a charge of +2, HSE06 leaves a force of 0.7 eV/Å, net of any in the perfect cell, on an atom, so that state might gain up to some tenths of an eV by relaxing. With self-interaction taken out, the study in r²SCAN traps a hole 0.95 eV from the valence-band top, at a charge of −1. Methods can differ by half an eV or more on such a carrier, even on one structure.", "At a charge of 0 or above, the vacancy's holes can bond the anions around it in many ways. So further starting structures brought those anions together, or moved one towards the empty site. The most promising new structures, if any, were also relaxed in r²SCAN, and count where it finds them clearly lower. A still lower one isn't ruled out. That near the valence-band top, and at so high a charge, (+2/0) may not lie in the gap at all, given the error of the correction for the cell's size.", "These further numbers aren't settled. A state at a charge of −1 isn't counted, since a carrier is bound less than in r²SCAN with its self-interaction taken out. If it is counted, then by HSE06's own states, at +2, 0, −1 and −2, (0/−1) lies 0.28 eV above the valence-band top, and (−1/−2) lies 0.57 eV above the valence-band top. The energy of so spread a hole depends on the cell. At its one k-point, the perfect crystal's highest filled level lies 0.01 eV below the valence-band top, and the hole gains up to 0.10 eV by exchange with itself.", "HSE06 often makes so wide a gap too narrow, by a few tenths of an eV or, in the widest, by over 2 eV, so levels may lie further from one edge or both than is given, and one just inside the true gap may be missed."]}, "run_times": {"this_property": ["Our DFT code, r²SCAN single point (24 atoms, 24 k-points): 13 s on 4 vCPUs (AMD EPYC).", "Our DFT code, HSE06 single point with band energies (24 atoms, 20 k-points, bands at 1 k-point): 2.6 min on 16 vCPUs (AMD EPYC).", "Our DFT code, r²SCAN single point with band energies (24 atoms, 50 k-points, bands at 4 k-points): 10 s on 16 vCPUs (AMD EPYC).", "Our DFT code, r²SCAN DFPT Γ-point phonons, permittivity and Born charges with their ground state (24 atoms, 24 k-points, further k-points of its own for the field's response): 72 s on 16 vCPUs (AMD EPYC).", "pydefect, finite-size charge corrections, 39 runs: 2 to 6 s each on 4 vCPUs, summing to 1.8 min.", "Its runs, timed or not, include those on the perfect crystal, and the semilocal search for the defect's structures."]}}